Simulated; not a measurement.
{"property": "formation energy and charge levels of a defect in a 2D semiconductor or insulator", "host": "monolayer SnSe₂ (1T)", "formula": "SnSe2", "defect": "an interstitial of Re inside the layer", "symbol": "Re_i", "series": ["Interstitials in monolayer SnSe₂, with what is put in changing", "Monolayers with Re as an interstitial, with the host changing"], "method": "Plane-wave PAW DFT in our DFT code, on a free-standing monolayer that repeats only in its plane, with no symmetry and no vibrations. r²SCAN+rVV10 made 91 rough relaxations in a cell of 36 sites at one k-point, from different sites, remade bonds, random moves and net spins, and from the lowest neutral shapes among 120 relaxations in a learned potential. The search had no starts from the learned potential PET-MAD. In 3,051 other cases its starts gave a neutral form over 0.1 eV (4% of a typical gap) below the other first starts' in 1.0%, and such a form of another defect in 2.4%. That test covered only neutral states. r²SCAN+rVV10 relaxed the lowest few at each charge in the main cell of 108 sites at Γ, and HSE06, which has no dispersion here, relaxed the lowest few of those, and each charge's shape at the next. r²SCAN+rVV10 also tried HSE06's lowest. rev-vdW-DF2 relaxed only r²SCAN+rVV10's lowest, or failing that HSE06's. Each of these three functionals has its own lattice, which is held. Forces were brought under 0.025 eV/Å. The charges from −2 to +2 were tried. The screened hybrid is a single point on HSE06's structure. It is r²SCAN with a share of exact exchange that follows the sheet's calculated screening, from 10% at short range to 100% at long range. Spin–orbit coupling is only in the values that name it, which are single points with any moment along the normal. Each listed charge's lowest state in the main cell was tested by our DFT code's search for lower electronic states. A charged cell is corrected to a lone defect by our own form of the dielectric-slab correction (after Komsa and others, Phys. Rev. X 4, 031044), with r²SCAN+rVV10's static polarisabilities and the far atoms' potentials. The large cell has 192 sites. VASP 6.6.1 repeated r²SCAN+rVV10's structures as single points.", "lab_check_and_known_error": "This kind missed its lab check for levels, sites and ionisation energies, and passed it for the type of doping. The levels were measured by tunnelling in Mo and W dichalcogenides on substrates, while these sheets are free, and are themselves uncertain by 0.1 to 0.35 eV. With spin–orbit shifts added, HSE06's one-electron levels missed 21 measured depths by 0.30 eV on average (14% of the gap, against a mark of 10%), mostly by being shallower, and ordered 87% of clearly different pairs rightly. Its charge transition levels missed 12 by 0.29 eV (15%), the screened hybrid's by 0.27 (14%), and both ordered only 55% rightly. HSE06 had the measured type of doping in 24 of 26 cases, and the site, shape or spin in 10 of 14, some of them measured on thicker crystals, and two hosts' ionisation energies missed by 3% on average. Before doubtful measurements were set aside those were 25 of 29, 10 of 15 and, for three hosts, 6%. No formation energy was checked against a measurement. In r²SCAN+rVV10, and mostly in Mo and W dichalcogenides, a cell about twice as large moved formation energies and levels by 0.02 eV on average (under 1% of the mean energy or gap), though a shallow carrier's can move by 0.2. In that functional VASP repeated 49 formation energies to 0.02 eV on average (0.7% of their mean size), and 99 levels to under 0.01 eV (0.3% of the gap). In 59 cases from across this kind, a search with three times the starts found an HSE06 state that was over 0.1 eV lower (4% of a typical gap) at 10 of 195 charges, by up to 0.85 eV, though at none in a Mo or W dichalcogenide.", "definitions": "A defect counts as named while its guests stay near their sites and no other atom leaves its own by most of a bond. Other defects of the same atoms, such as swaps, weren't searched in full. Charge transition levels are thermodynamic, between the lowest shapes and spins found at each charge, and include the weakly screened energy of charging a sheet in vacuum. Of the band gaps, only the screened hybrid's and G₀W₀'s have that energy too, so a level just beyond another method's edge (a negative depth) can be inside a free sheet's gap. The screened hybrid's depths can be a few tenths of an eV too large, as its gap is mostly wider than G₀W₀'s and lacks spin–orbit coupling. A substrate or a dielectric would narrow the gap, and make donors and acceptors shallower. A carrier spreads over the cell if its mean weight on the outer half of the atoms is over 60% of that on all. A charge that is only such a carrier isn't counted, and a method that doesn't hold a charge has no value for its levels. A defect that is positive at mid-gap acts as a donor, and one that is negative as an acceptor, while a neutral one may still be a deep trap. There two charges are given where a level lies within 0.1 eV, and a neutral defect's spread carrier counts as given up. The screening length is 2π times the in-plane polarisability. One-electron levels are Kohn–Sham eigenvalues above that method's valence band, aligned by the far atoms with no charge correction. They're among the ten bands on either side of the last filled one, less those that spread over the cell. Without spin or spin–orbit coupling each holds two electrons. HSE06's solid reservoirs have r²SCAN+rVV10's cells, which are scaled to its own minimum unless they hold layers, chains or molecules. In a limit that is rich in one of the host's elements, the monolayer sets the other's, and no further compound is considered. A method in which the monolayer is unstable against its elements has no such limits. Heights count from the bent sheet, and nearest atoms are in Å from the defect's middle, with z along the normal. Moments are Hirshfeld's. A small v is a vacancy.", "notes": ["HSE06 suits metals poorly, so its formation energies that rest on metallic Re are less sure, though the levels don't rest on that. In HSE06, r²SCAN+rVV10 and rev-vdW-DF2 that metal has a cohesion of about 6.8, 8.0 and 8.1 eV an atom.", "In HSE06 and r²SCAN+rVV10 neutral Re_i is metastable, since the same atoms are lower as another defect, which is described at the end. No barrier between them was calculated, and no other neutral value is of that form.", "At the charge -2, HSE06 didn't hold a further electron at the defect.", "In the screened hybrid the charge +2 is stable over less than 0.15 eV, which is within the method's error.", "In HSE06 the charge -1 is stable over less than 0.15 eV, which is within the method's error."], "host_values": {"lattice_constants_Å": {"HSE06": [3.823], "r²SCAN+rVV10": [3.815], "rev-vdW-DF2": [3.848]}, "bonds_in_HSE06_Å": {"Sn–Se": [2.7]}, "band_gap_eV": {"HSE06": 1.52, "screened hybrid": 2.36, "r²SCAN+rVV10": 1.1, "rev-vdW-DF2": 0.71, "r²SCAN+rVV10 with spin–orbit coupling": 1.08, "G₀W₀ from r²SCAN, on HSE06's structure": 2.19}, "valence_band_from_the_vacuum_eV": {"HSE06": -6.58, "screened hybrid": -7.05, "r²SCAN+rVV10": -6.34, "rev-vdW-DF2": -6.17, "r²SCAN+rVV10 with spin–orbit coupling": -6.29}, "static_screening_length_in_r²SCAN+rVV10_Å": 57.8, "carriers_trapped_by_the_perfect_sheet": {"about": "In the same cells and methods, the sheet with no defect was searched for a pair of holes or of electrons that traps itself, from joined atoms and broken bonds, and in HSE06 for a single carrier, from a few distortions. A positive depth means that they are lower trapped than in the band, and a negative one that the state is metastable. No barrier to trapping was calculated, and none of this was checked against a measurement.", "states": [{"carriers": "two holes", "structure_in_HSE06": "Of the host's atoms, these have drawn together: Se–Se from 3.82 to 2.39 Å. Of the host's atoms, these have drawn apart: Se–Sn from 2.70 to 3.85 Å (×2). The sheet bends by 0.2 Å across the cell.", "transition": "(+2/0)", "above_the_valence_band_eV": {"HSE06": -0.08, "screened hybrid": 0.24, "r²SCAN+rVV10": -0.44}}]}, "formation_energy_eV_per_formula_unit": {"HSE06": -1.22, "r²SCAN+rVV10": -1.11, "rev-vdW-DF2": -0.81}}, "formation_energy_when_neutral_eV": {"caution": "Some of these results are doubtful; see the notes after them.", "from hcp Re": {"HSE06": 1.75, "r²SCAN+rVV10": 2.1, "rev-vdW-DF2": 1.51, "r²SCAN+rVV10 in the large cell": 2.14, "r²SCAN+rVV10 in VASP": 2.05}, "notes_on_the_results": {"caution": ["At the charge 0 the same atoms were 1.5 eV lower as another defect, in HSE06, which isn't counted."]}}, "energy_released_as_the_free_neutral_atom_joins_the_sheet_eV": {"HSE06": 5.08, "r²SCAN+rVV10": 5.86, "rev-vdW-DF2": 6.57, "r²SCAN+rVV10 in the large cell": 5.82}, "charge_with_the_Fermi_level_at_mid_gap": {"HSE06": "+1 or 0", "screened hybrid": "+1 or 0", "r²SCAN+rVV10": "+1 or 0", "rev-vdW-DF2": "+1 or 0"}, "charges_stable_within_the_gap": {"HSE06": [1, 0, -1], "screened hybrid": [2, 1, 0, -1]}, "charge_transition_levels": [{"transition": "(+2/+1)", "from_the_vacuum_eV": {"HSE06": -6.68, "screened hybrid": -6.73, "r²SCAN+rVV10": -6.66, "rev-vdW-DF2": -6.64, "r²SCAN+rVV10 with spin–orbit coupling": -6.64, "r²SCAN+rVV10 in the large cell": -6.68, "r²SCAN+rVV10 in VASP": -6.67}, "above_the_valence_band_eV": {"HSE06": -0.11, "screened hybrid": 0.31, "r²SCAN+rVV10": -0.32, "rev-vdW-DF2": -0.46, "r²SCAN+rVV10 with spin–orbit coupling": -0.35, "r²SCAN+rVV10 in the large cell": -0.34}, "below_the_conduction_band_eV": {"HSE06": 1.63, "screened hybrid": 2.05, "r²SCAN+rVV10": 1.43, "rev-vdW-DF2": 1.17, "r²SCAN+rVV10 with spin–orbit coupling": 1.43, "r²SCAN+rVV10 in the large cell": 1.44}, "notes_on_the_results": {"caution": ["In HSE06 and the screened hybrid the perfect sheet's own level for trapped holes is deeper than this one or within 0.2 eV of it, so in this step the defect holds them little better, if at all."]}}, {"transition": "(+1/0)", "caution": "Some of these results are doubtful; see the notes after them.", "from_the_vacuum_eV": {"HSE06": -5.73, "screened hybrid": -5.79, "r²SCAN+rVV10": -5.76, "rev-vdW-DF2": -5.84, "r²SCAN+rVV10 with spin–orbit coupling": -5.76, "r²SCAN+rVV10 in the large cell": -5.75, "r²SCAN+rVV10 in VASP": -5.76}, "above_the_valence_band_eV": {"HSE06": 0.85, "screened hybrid": 1.26, "r²SCAN+rVV10": 0.58, "rev-vdW-DF2": 0.33, "r²SCAN+rVV10 with spin–orbit coupling": 0.54, "r²SCAN+rVV10 in the large cell": 0.58}, "below_the_conduction_band_eV": {"HSE06": 0.68, "screened hybrid": 1.1, "r²SCAN+rVV10": 0.53, "rev-vdW-DF2": 0.38, "r²SCAN+rVV10 with spin–orbit coupling": 0.54, "r²SCAN+rVV10 in the large cell": 0.52}, "notes_on_the_results": {"caution": ["At the charge 0 the same atoms were 1.5 eV lower as another defect, in HSE06, which isn't counted."]}}, {"transition": "(0/-1)", "caution": "Some of these results are doubtful; see the notes after them.", "from_the_vacuum_eV": {"HSE06": -5.1, "screened hybrid": -5.17, "r²SCAN+rVV10": -5.17, "rev-vdW-DF2": -5.22, "r²SCAN+rVV10 with spin–orbit coupling": -5.14, "r²SCAN+rVV10 in the large cell": -5.15, "r²SCAN+rVV10 in VASP": -5.18}, "above_the_valence_band_eV": {"HSE06": 1.48, "screened hybrid": 1.87, "r²SCAN+rVV10": 1.17, "rev-vdW-DF2": 0.95, "r²SCAN+rVV10 with spin–orbit coupling": 1.16, "r²SCAN+rVV10 in the large cell": 1.19}, "below_the_conduction_band_eV": {"HSE06": 0.04, "screened hybrid": 0.49, "r²SCAN+rVV10": -0.06, "rev-vdW-DF2": -0.24, "r²SCAN+rVV10 with spin–orbit coupling": -0.08, "r²SCAN+rVV10 in the large cell": -0.08}, "notes_on_the_results": {"caution": ["At the charge 0 the same atoms were 1.5 eV lower as another defect, in HSE06, which isn't counted."]}}], "agreement_of_the_methods": "HSE06, r²SCAN+rVV10 and rev-vdW-DF2 agree on the sign of the formation energy from the elements, and span 0.59 eV, or 28% of the largest. HSE06, screened hybrid, r²SCAN+rVV10 and rev-vdW-DF2 agree on its charge at mid-gap, though a level lies close to there. From the vacuum, the 4 functionals' (+2/+1) levels span 0.09 eV, or 6% of HSE06's gap. From the vacuum, the 4 functionals' (+1/0) levels span 0.11 eV, or 7% of HSE06's gap. From the vacuum, the 4 functionals' (0/-1) levels span 0.12 eV, or 8% of HSE06's gap.", "states": [{"charge": 2, "method": "HSE06", "net_spin_μB": 1, "structure": "One Re lies 0.32 Å from the sheet's middle plane, in line with a site of Se on the sheet's far side along the normal, with 4 Se at 2.26, 2.44 and 2.57 (×2) Å and 3 Sn at 2.65 (×2) and 3.02 Å. Of the host's atoms, these have drawn apart: Se–Sn from 2.70 to 3.19 Å (×2), Se–Sn from 2.70 to 3.21 Å, Se–Sn from 2.70 to 3.28 Å (×2) and Se–Sn from 2.70 to 3.30 Å (×2). The sheet bends by 0.3 Å across the cell.", "largest_moments_μB": ["Re 0.62", "Se 0.13"], "Bader_charges_e": ["Re +0.56"], "one_electron_levels_in_the_gap_eV": {"HSE06": ["0.07: up, filled, 67% on Se, 20% on Re, 13% on Sn", "0.14: up, filled, 80% on Se, 14% on Sn, 5% on Re", "1.33: up, empty, 67% on Se, 23% on Sn, 10% on Re", "1.41: up, empty, 58% on Se, 36% on Re, 6% on Sn", "0.20: down, filled, 79% on Se, 16% on Sn, 5% on Re", "1.17: down, empty, 49% on Se, 33% on Re, 18% on Sn", "1.39: down, empty, 66% on Se, 26% on Sn, 8% on Re"], "r²SCAN+rVV10 with spin–orbit coupling": ["0.03: filled", "0.07: filled", "0.15: filled", "0.68: empty", "0.82: empty", "0.89: empty", "0.95: empty", "1.07: empty"]}, "charge_correction_eV": 2.25, "nearest_atoms": ["Re 0.00 0.00 -0.17", "Se 0.67 0.38 1.96", "Se -1.80 -1.04 -1.44", "Se 0.34 2.16 -1.52", "Se 2.04 -0.79 -1.52", "Sn 0.18 -2.54 0.56", "Sn -2.11 1.42 0.57", "Sn 2.61 1.51 -0.33"], "next_states_found": [{"higher_by_eV": {"HSE06": 0.18}, "net_spin_μB": 3, "structure": "One Re lies 0.68 Å from the sheet's middle plane, in line with a site of Se on the sheet's far side along the normal, with 4 Se at 2.38 (×2) and 2.53 (×2) Å and 3 Sn at 2.69 (×2) and 3.05 Å. Of the host's atoms, these have drawn apart: Se–Sn from 2.70 to 3.35 Å (×2) and Se–Sn from 2.70 to 3.39 Å. The sheet bends by 0.2 Å across the cell."}, {"higher_by_eV": {"HSE06": 0.26}, "net_spin_μB": 1, "structure": "One Re lies in the sheet's middle plane, in line with a site of Se along the normal, with 4 Se at 2.20, 2.54 and 2.66 (×2) Å and 3 Sn at 2.66 (×2) and 2.75 Å. Of the host's atoms, these have drawn apart: Se–Sn from 2.70 to 3.16 Å (×2), Se–Sn from 2.70 to 3.23 Å (×2), Se–Sn from 2.70 to 3.33 Å (×2) and Se–Sn from 2.70 to 3.38 Å. The sheet bends by 0.4 Å across the cell."}]}, {"charge": 1, "method": "HSE06", "net_spin_μB": 0, "structure": "One Re lies in the sheet's middle plane, in line with a site of Se along the normal, with 4 Se at 2.20, 2.60 and 2.69 (×2) Å and 3 Sn at 2.63 (×2) and 2.72 Å. Of the host's atoms, these have drawn apart: Se–Sn from 2.70 to 3.19 Å (×2), Se–Sn from 2.70 to 3.33 Å and Se–Sn from 2.70 to 3.37 Å (×2). The sheet bends by 0.3 Å across the cell.", "Bader_charges_e": ["Re +0.37"], "one_electron_levels_in_the_gap_eV": {"HSE06": ["0.13: filled, 68% on Se, 23% on Re, 10% on Sn", "0.23: filled, 84% on Se, 12% on Sn", "1.44: empty, 62% on Se, 26% on Sn, 13% on Re"], "r²SCAN+rVV10 with spin–orbit coupling": ["0.14 (×2): filled", "0.20 (×2): filled", "0.93 (×2): empty"]}, "charge_correction_eV": 0.58, "nearest_atoms": ["Re 0.00 0.00 0.33", "Se -0.44 0.25 2.47", "Se 1.77 -1.02 -1.29", "Sn 2.22 1.34 0.71", "Sn -0.05 -2.60 0.72", "Se -1.86 -0.98 -1.35", "Se -0.09 2.10 -1.35", "Sn -2.34 1.35 -0.04"], "next_states_found": [{"higher_by_eV": {"HSE06": 0.29}, "net_spin_μB": 2, "structure": "One Re lies 0.29 Å from the sheet's middle plane, in line with a site of Se on the sheet's far side along the normal, with 4 Se at 2.31, 2.53, 2.55 and 2.59 Å and 3 Sn at 2.65, 2.67 and 2.75 Å. Of the host's atoms, these have drawn apart: Se–Sn from 2.70 to 3.19 Å, Se–Sn from 2.70 to 3.24 Å, Se–Sn from 2.70 to 3.27 Å and Se–Sn from 2.70 to 3.30 Å. The sheet bends by 0.2 Å across the cell."}, {"higher_by_eV": {"HSE06": 0.37}, "net_spin_μB": 4, "structure": "One Re lies 0.50 Å from the sheet's middle plane, in line with a site of Se on the sheet's far side along the normal, with 4 Se at 2.41, 2.50 (×2) and 2.52 Å and 3 Sn at 2.67 and 2.73 (×2) Å. Of the host's atoms, these have drawn apart: Se–Sn from 2.70 to 3.23 Å and Se–Sn from 2.70 to 3.24 Å. The sheet bends by 0.2 Å across the cell."}]}, {"charge": 0, "method": "HSE06", "net_spin_μB": 1, "structure": "One Re lies 0.14 Å from the sheet's middle plane, in line with a site of Se on the sheet's far side along the normal, with 4 Se at 2.28, 2.63 (×2) and 2.65 Å and 3 Sn at 2.63 Å. Of the host's atoms, these have drawn apart: Se–Sn from 2.70 to 3.26 Å (×2). The sheet bends by 0.3 Å across the cell.", "largest_moments_μB": ["Re 0.58", "Se 0.28"], "Bader_charges_e": ["Re +0.39"], "one_electron_levels_in_the_gap_eV": {"HSE06": ["0.02: up, filled, 70% on Se, 16% on Sn, 14% on Re", "0.07: up, filled, 92% on Se, 8% on Sn", "0.37 (×2): up, filled, 79% on Se, 10% on Sn, 10% on Re", "0.68: up, filled, 60% on Se, 26% on Re, 14% on Sn", "0.07 (×2): down, filled, 80% on Se, 12% on Sn, 7% on Re", "0.40: down, filled, 80% on Se, 14% on Sn, 7% on Re", "0.52: down, filled, 76% on Se, 13% on Sn, 11% on Re"], "r²SCAN+rVV10 with spin–orbit coupling": ["0.04 (×2): filled", "0.31 (×2): filled", "0.39: filled", "0.49: filled", "0.70: filled", "1.04: empty"]}, "nearest_atoms": ["Re 0.00 0.00 0.16", "Se 0.16 0.09 2.43", "Sn 2.26 1.31 0.43", "Sn -0.06 -2.59 0.60", "Sn -2.27 1.25 0.60", "Se 1.83 -1.06 -1.41", "Se 0.00 2.12 -1.40", "Se -1.87 -1.08 -1.37"], "next_states_found": [{"higher_by_eV": {"HSE06": 0.13}, "net_spin_μB": 3, "structure": "One Re lies 0.44 Å from the sheet's middle plane, in line with a site of Se on the sheet's far side along the normal, with 4 Se at 2.43, 2.53 (×2) and 2.56 Å and 3 Sn at 2.65 (×2) and 2.71 Å. Of the host's atoms, these have drawn apart: Se–Sn from 2.70 to 3.17 Å (×3), Se–Sn from 2.70 to 3.18 Å and Se–Sn from 2.70 to 3.22 Å (×2). The sheet bends by 0.2 Å across the cell."}]}, {"charge": -1, "method": "HSE06", "net_spin_μB": 2, "structure": "One Re lies 0.34 Å from the sheet's middle plane, in line with a site of Se on the sheet's far side along the normal, with 4 Se at 2.42 and 2.60 (×3) Å and 3 Sn at 2.63 Å. Of the host's atoms, these have drawn apart: Se–Sn from 2.70 to 3.15 Å and Se–Sn from 2.70 to 3.16 Å (×4). The sheet bends by 0.3 Å across the cell.", "largest_moments_μB": ["Re 1.18", "Se 0.57"], "Bader_charges_e": ["Re +0.41"], "one_electron_levels_in_the_gap_eV": {"HSE06": ["0.12: up, filled, 92% on Se, 7% on Sn", "0.24: up, filled, 66% on Se, 19% on Sn, 15% on Re", "0.53 (×2): up, filled, 79% on Se, 14% on Sn, 8% on Re", "0.78 (×2): up, filled, 61% on Se, 29% on Re, 10% on Sn", "0.17: down, filled, 92% on Se, 7% on Sn", "0.35: down, filled, 65% on Se, 21% on Sn, 14% on Re", "0.81 (×2): down, filled, 74% on Se, 17% on Sn, 10% on Re"], "r²SCAN+rVV10 with spin–orbit coupling": ["0.06: filled", "0.10: filled", "0.16: filled", "0.23: filled", "0.43: filled", "0.49: filled", "0.65 (×2): filled", "0.71: filled", "0.81: filled"]}, "charge_correction_eV": 0.55, "nearest_atoms": ["Re 0.00 0.00 -0.07", "Se 0.00 0.00 2.35", "Se 1.88 -1.09 -1.49", "Se 0.00 2.17 -1.49", "Se -1.88 -1.09 -1.50", "Sn 2.20 1.27 0.58", "Sn 0.00 -2.54 0.58", "Sn -2.20 1.27 0.58"], "next_states_found": [{"higher_by_eV": {"HSE06": 0.21}, "net_spin_μB": 0, "structure": "One Re lies 0.31 Å from the sheet's middle plane, in line with a site of Se on the sheet's far side along the normal, with 4 Se at 2.40 and 2.60 (×3) Å and 3 Sn at 2.62 Å. The sheet bends by 0.3 Å across the cell."}, {"higher_by_eV": {"HSE06": 0.39}, "net_spin_μB": 0, "structure": "One Re lies 0.18 Å from the sheet's middle plane, in line with a site of Se on the sheet's far side along the normal, with 4 Se at 2.30, 2.54 and 2.62 (×2) Å and 3 Sn at 2.61 (×2) and 2.72 Å. Of the host's atoms, these have drawn apart: Se–Sn from 2.70 to 3.18 Å (×2) and Se–Sn from 2.70 to 3.28 Å (×4). The sheet bends by 0.3 Å across the cell."}]}], "lowest_neutral_shapes_of_the_search": [{"method": "r²SCAN+rVV10, roughly, in the small cell", "above_the_lowest_eV": 0.0, "net_spin_μB": 1, "structure": "One Re lies 0.21 Å from the sheet's middle plane, in line with a site of Se on the sheet's far side along the normal, with 4 Se at 2.30, 2.57, 2.64 and 2.67 Å and 3 Sn at 2.62 (×2) and 2.63 Å. Of the host's atoms, these have drawn apart: Se–Sn from 2.71 to 3.20 Å (×2), Se–Sn from 2.71 to 3.21 Å and Se–Sn from 2.71 to 3.27 Å."}, {"method": "r²SCAN+rVV10, roughly, in the small cell", "above_the_lowest_eV": 0.14, "net_spin_μB": 3, "structure": "One Re lies 0.44 Å from the sheet's middle plane, in line with a site of Se on the sheet's far side along the normal, with 4 Se at 2.43, 2.54 (×2) and 2.58 Å and 3 Sn at 2.63 (×2) and 2.68 Å. Of the host's atoms, these have drawn apart: Se–Sn from 2.71 to 3.18 Å, Se–Sn from 2.71 to 3.19 Å and Se–Sn from 2.71 to 3.20 Å (×2)."}, {"method": "r²SCAN+rVV10, roughly, in the small cell", "above_the_lowest_eV": 0.36, "net_spin_μB": 1, "structure": "One Re lies 0.80 Å from the sheet's middle plane, in line with a site of Se on the sheet's far side along the normal, with 4 Se at 2.38, 2.46 and 2.58 (×2) Å and 3 Sn at 2.61, 2.64 and 2.96 Å. Of the host's atoms, these have drawn apart: Se–Sn from 2.71 to 3.28 Å (×2) and Se–Sn from 2.71 to 3.35 Å."}], "the_same_neutral_atoms_as_another_defect": {"lower_by_eV": {"HSE06": 1.48, "r²SCAN+rVV10": 1.51}, "method": "HSE06", "net_spin_μB": 1, "structure": "One Sn lies 1.60 Å beyond the sheet's outer plane of atoms, in line with a site of Se on the sheet's far side along the normal, with 3 Se at 2.68 and 2.74 (×2) Å. One Re lies 0.07 Å along the normal from a site of Sn, with 6 Se at 2.49 (×3), 2.52 and 2.54 (×2) Å."}, "run_times": ["r²SCAN+rVV10 single point in our DFT code (36 atoms): 18 s on 4 vCPUs (AMD EPYC).", "r²SCAN+rVV10 rough relaxations of the search, up to eight in turn, in our DFT code, 21 runs (37 atoms): 78 to 1,371 s each on 4 vCPUs (AMD EPYC 9755).", "relaxations with a learned potential, and not DFT (37 atoms): 6 s on one shared H100.", "r²SCAN+rVV10 single point in our DFT code, 6 runs (108 to 109 atoms): 45 to 254 s each on 16 vCPUs (AMD EPYC, AMD EPYC 9755).", "r²SCAN+rVV10 relaxation in our DFT code, 17 runs (109 atoms): 313 to 719 s each on 16 vCPUs (AMD EPYC 9755, Intel Xeon 6975P-C).", "HSE06 single point in our DFT code (108 atoms): 14 s on one H200.", "HSE06 relaxation in our DFT code, 22 runs (109 atoms): 15 to 43 s each on one H100.", "r²SCAN+rVV10 search for a lower electronic state in our DFT code, 6 runs (109 atoms): 419 to 1,810 s each on 16 vCPUs (AMD EPYC 9755, Intel Xeon 6975P-C).", "HSE06 search for a lower electronic state in our DFT code, 5 runs (109 atoms): 40 to 69 s each on one H100.", "screened hybrid single point in our DFT code (108 atoms): 36 s on one H200.", "screened hybrid single point with a search for a lower electronic state in our DFT code, 4 runs (109 atoms): 67 to 170 s each on one H100.", "rev-vdW-DF2 single point in our DFT code (108 atoms): 47 s on 16 vCPUs (AMD EPYC).", "rev-vdW-DF2 relaxation with a search for a lower electronic state in our DFT code, 4 runs (109 atoms): 288 to 556 s each on 16 vCPUs (AMD EPYC 9755, Intel Xeon 6975P-C).", "r²SCAN+rVV10 spin–orbit single point in our DFT code (108 atoms): 14 s on one H200.", "r²SCAN+rVV10 spin–orbit single point with a search for a lower electronic state in our DFT code, 4 runs (109 atoms): 21 to 48 s each on one H100.", "r²SCAN+rVV10 single point in our DFT code (192 atoms): 13 s on one H200.", "r²SCAN+rVV10 relaxation in our DFT code, 4 runs (193 atoms): 27 to 44 s each on one H100."]}